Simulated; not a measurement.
{"formula": "C12H10Cl3P", "space_group": "C2/c", "property": "effective masses", "method": {"name": "r²SCAN+rVV10 without spin–orbit coupling or phonons, as the bare bands' conductivity masses, averaged over each edge's carriers at 300 K", "program": "The DFT code and BoltzTraP2 26.3.1"}, "notes": ["A carrier's mass is the harmonic mean over directions.", "The distance to the next band is the least at one k-point, among the states within 0.1 eV of the edge.", "A density-of-states mass gives the effective density of states at 300 K, and can lie under the conductivity mass where a band isn't parabolic.", "Coordinates of k are in the reciprocal axes of the conventional cell.", "The remaining notes are on the crystal's structure and ground state.", "In a crystal of molecules, the gap in r²SCAN+rVV10 was typically 35 to 45% narrower than by G₀W₀ in our tests."], "structure": {"cell": {"a": 14.406, "b": 10.604, "c": 7.879, "beta": 96.53}, "sites": [["C", "8f", 0.1099, 0.3234, 0.3033], ["C", "8f", 0.1118, 0.4423, 0.3787], ["C", "8f", 0.1922, 0.2635, 0.271], ["C", "8f", 0.1975, 0.5006, 0.4235], ["C", "8f", 0.2199, 0.0602, 0.604], ["C", "8f", 0.2226, 0.1782, 0.6815], ["H", "8f", 0.0481, 0.4898, 0.4029], ["H", "8f", 0.1531, 0.0162, 0.5633], ["H", "8f", 0.1583, 0.226, 0.7021], ["H", "8f", 0.1899, 0.1711, 0.2122], ["H", "8f", 0.1988, 0.4071, 0.9826], ["P", "4e", 0, 0.2437, 0.25], ["Cl", "4e", 0, 0.0531, 0.25], ["Cl", "8f", 0.0243, 0.2415, 0.9729]], "relaxed_in": "r²SCAN+rVV10", "starting_structure": "a measured one from the Crystallography Open Database"}, "values": {"electron_mass_mₑ": 7.8, "electron_masses_by_direction_mₑ": {"at 28° from the normal to the ab plane": 7.0, "along b": 7.7, "along [10−1]": 8.8}, "electron_density_of_states_mass_mₑ": 8.5, "effective_density_of_conduction_states_at_300_K_per_cm3": 6.2e+20, "conduction_bottom_at": "near k = (0.86, 0, 0.45)", "distance_to_the_next_conduction_band_eV": 0.0, "hole_mass_mₑ": 7.6, "hole_masses_by_direction_mₑ": {"at 11° from the normal to the ab plane": 4.1, "at 11° from a": 9.8, "along b": 20}, "hole_density_of_states_mass_mₑ": 6.1, "effective_density_of_valence_states_at_300_K_per_cm3": 3.8e+20, "valence_top_at": "zone-boundary point k = (1, 0, 0)", "distance_to_the_next_valence_band_eV": 0.0}, "ground_state": {"method": "r²SCAN+rVV10", "program": "dft", "energy_above_hull_meV_per_atom": 151, "magnetic_order": "none"}, "notes_on_the_results": {"on_the_method": {"known_error": "We have no test on crystals of molecules or on bands as narrow as its electrons' and holes', whose masses depend strongly on the functional, and whose real carriers often hop as small polarons."}}, "run_times": {"this_property": ["r²SCAN+rVV10 single point with band energies, 6 runs (52 atoms, 18 k-points): from 9 s (bands at 1 k-point) to 43 s (bands at 320 k-points) on 16 vCPUs, summing to 2.9 min.", "BoltzTraP2, band interpolation and Boltzmann transport (52 atoms, 11 bands, 396 irreducible k-points): 3 s on 4 vCPUs (AMD EPYC).", "Together these used 46 vCPU-minutes."]}}